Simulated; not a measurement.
{"formula": "C16H10CdCl2N10S2", "space_group": "P-1", "property": "electric field gradients and quadrupole couplings", "method": {"name": "r²SCAN+rVV10", "program": "dft", "known_error": "In our tests on 74 crystals, 83 quadrupole couplings of various elements lay typically 10% from the measured ones, and within 25% four times in five, though small ones can be far off."}, "notes": ["The gradients are for atoms at rest. Vzz is the tensor's principal value of largest size. A coupling is the size of eQVzz/h, for the isotope's tabulated quadrupole moment Q (Stone, IAEA, INDC(NDS)-0833, 2021). A site's number counts its element's sites in the structure's order.", "Our tests had no ²H, and no ¹⁴N in a molecule. Where water or a CH₃, NH₃ or NH₄ group turns, a measured coupling is an average, and can be far smaller.", "The remaining notes are on the crystal's structure and ground state.", "The gap in r²SCAN+rVV10 is typically 20 to 30% too narrow, by our tests."], "caution": "Some of these results are doubtful; see the notes after them.", "structure": {"cell": {"a": 5.709, "b": 7.663, "c": 12.187, "alpha": 107.05, "beta": 90.59, "gamma": 90.99}, "sites": [["Cd", "1a", 0, 0, 0], ["C", "2i", 0.0069, 0.1286, 0.2823], ["C", "2i", 0.0314, 0.394, 0.7127], ["C", "2i", 0.0689, 0.7914, 0.5085], ["C", "2i", 0.1655, 0.7196, 0.3127], ["C", "2i", 0.1673, 0.4044, 0.6207], ["C", "2i", 0.2198, 0.8158, 0.4258], ["C", "2i", 0.2993, 0.0348, 0.7726], ["C", "2i", 0.4993, 0.7625, 0.957], ["N", "2i", 0.1056, 0.9682, 0.8119], ["N", "2i", 0.1156, 0.8811, 0.626], ["N", "2i", 0.1226, 0.3149, 0.5122], ["N", "2i", 0.3125, 0.9855, 0.6601], ["N", "2i", 0.3229, 0.1848, 0.0708], ["H", "2i", 0.0789, 0.4727, 0.7996], ["H", "2i", 0.1696, 0.204, 0.287], ["H", "2i", 0.2774, 0.7309, 0.2438], ["H", "2i", 0.3736, 0.9035, 0.4479], ["H", "2i", 0.4309, 0.1201, 0.8283], ["S", "2i", 0.2532, 0.6905, 0.9972], ["Cl", "2i", 0.414, 0.547, 0.6488]], "relaxed_in": "r²SCAN+rVV10", "starting_structure": "a measured one from the Crystallography Open Database"}, "values": {"sites": {"Cd": {"Vzz_1e21_V_per_m2": 8.48, "asymmetry": 0.49}, "C1": {"Vzz_1e21_V_per_m2": -2.54, "asymmetry": 0.25}, "C2": {"Vzz_1e21_V_per_m2": 2.61, "asymmetry": 0.4}, "C3": {"Vzz_1e21_V_per_m2": -2.45, "asymmetry": 0.25}, "C4": {"Vzz_1e21_V_per_m2": 3.88, "asymmetry": 0.01}, "C5": {"Vzz_1e21_V_per_m2": -2.78, "asymmetry": 0.36}, "C6": {"Vzz_1e21_V_per_m2": 2.56, "asymmetry": 0.38}, "C7": {"Vzz_1e21_V_per_m2": -2.37, "asymmetry": 0.56}, "C8": {"Vzz_1e21_V_per_m2": -3.35, "asymmetry": 0.09}, "N1": {"Vzz_1e21_V_per_m2": -5.9, "asymmetry": 0.26, "isotope": "14N", "quadrupole_coupling_size_MHz": 2.92, "highest_NQR_line_MHz": 2.37}, "N2": {"Vzz_1e21_V_per_m2": -5.73, "asymmetry": 0.57, "isotope": "14N", "quadrupole_coupling_size_MHz": 2.83, "highest_NQR_line_MHz": 2.53}, "N3": {"Vzz_1e21_V_per_m2": -8.99, "asymmetry": 0.02, "isotope": "14N", "quadrupole_coupling_size_MHz": 4.44, "highest_NQR_line_MHz": 3.35}, "N4": {"Vzz_1e21_V_per_m2": -9.2, "asymmetry": 0.81, "isotope": "14N", "quadrupole_coupling_size_MHz": 4.54, "highest_NQR_line_MHz": 4.33}, "N5": {"Vzz_1e21_V_per_m2": -3.75, "asymmetry": 0.09, "isotope": "14N", "quadrupole_coupling_size_MHz": 1.85, "highest_NQR_line_MHz": 1.43}, "H1": {"Vzz_1e21_V_per_m2": 2.76, "asymmetry": 0.07, "isotope": "2H", "quadrupole_coupling_size_MHz": 0.191, "highest_NQR_line_MHz": 0.146}, "H2": {"Vzz_1e21_V_per_m2": 2.89, "asymmetry": 0.05, "isotope": "2H", "quadrupole_coupling_size_MHz": 0.2, "highest_NQR_line_MHz": 0.153}, "H3": {"Vzz_1e21_V_per_m2": 2.84, "asymmetry": 0.04, "isotope": "2H", "quadrupole_coupling_size_MHz": 0.196, "highest_NQR_line_MHz": 0.149}, "H4": {"Vzz_1e21_V_per_m2": 2.88, "asymmetry": 0.05, "isotope": "2H", "quadrupole_coupling_size_MHz": 0.199, "highest_NQR_line_MHz": 0.152}, "H5": {"Vzz_1e21_V_per_m2": 2.83, "asymmetry": 0.1, "isotope": "2H", "quadrupole_coupling_size_MHz": 0.195, "highest_NQR_line_MHz": 0.151}, "S": {"Vzz_1e21_V_per_m2": 21.0, "asymmetry": 0.17, "isotope": "33S", "quadrupole_coupling_size_MHz": 35.3, "highest_NQR_line_MHz": 17.7}, "Cl": {"Vzz_1e21_V_per_m2": 35.0, "asymmetry": 0.19, "Vzz_axis": "towards a neighbouring C", "isotope": "35Cl", "quadrupole_coupling_size_MHz": 69.1, "highest_NQR_line_MHz": 34.8}}}, "ground_state": {"method": "r²SCAN+rVV10", "program": "dft", "energy_above_hull_meV_per_atom": 308, "magnetic_order": "none"}, "notes_on_the_results": {"notes": ["By Löwdin's projections, Cl's p orbital along the axis of Vzz holds 1.27 electrons, and the two across it 1.93 each on average. These counts move charge from anions to cations, so they compare only between sites with like neighbours, and to about 0.03 electron. In our tests such counts followed large changes of a gradient, but not always those of about 10%.", "Where the asymmetry is near 1, Vzz's sign and axis say little.", "The remaining notes are on the crystal's structure and ground state.", "Its volume ends 5% smaller than in the measured structure from which it began. The calculation leaves out thermal and zero-point expansion."]}, "run_times": {"this_property": ["r²SCAN+rVV10 single point with electric field gradients (41 atoms, 90 k-points): 21 s on 16 vCPUs (AMD EPYC).", "r²SCAN+rVV10 single point (41 atoms, 90 k-points): 27 s on 16 vCPUs (AMD EPYC).", "Together these used 13 vCPU-minutes."]}}